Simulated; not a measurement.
{"formula": "Rb3VF6", "space_group": "C2/m", "property": "electric field gradients and quadrupole couplings", "method": {"name": "r²SCAN+U (U = 1 eV on V)", "program": "dft", "known_error": "In our tests on 74 crystals, none a known magnet or with a U, 83 quadrupole couplings lay typically 10% from the measured ones, but small ones can be far off, and in four salts with nearly degenerate d orbitals Fe's Mössbauer splittings were mostly 1.6 to 3 times too large."}, "notes": ["The gradients are for atoms at rest. Vzz is the tensor's principal value of largest size. A coupling is the size of eQVzz/h, for the isotope's tabulated quadrupole moment Q (Stone, IAEA, INDC(NDS)-0833, 2021). A site's number counts its element's sites in the structure's order.", "The gradients are those of the magnetic state, whose order, uneven filling of the orbitals or slight distortion can give a site a gradient or an asymmetry that the structure's symmetry forbids. Where it makes a site's atoms differ, the largest is given. An NQR line leaves out the hyperfine field of that order, which would split it.", "The remaining notes are on the crystal's structure and ground state.", "In our tests on five chlorides and bromides, the gap in r²SCAN with a U was up to 1.5 eV too narrow. We have tested no fluoride, whose gap may be several eV too narrow.", "r²SCAN+U can choose the wrong magnetic order, or give one to a crystal that really has none.", "With a U, an order of the d orbitals can distort a crystal far more than it really does."], "caution": "Some of these results are doubtful; see the notes after them.", "structure": {"cell": {"a": 10.83, "b": 6.266, "c": 6.544, "beta": 123.47}, "sites": [["Rb", "2a", 0, 0, 0], ["Rb", "4i", 0.2405, 0, 0.732], ["V", "2d", 0, 0.5, 0.5], ["F", "4i", 0.2973, 0, 0.2128], ["F", "8j", 0.0514, 0.2805, 0.3477]], "relaxed_in": "r²SCAN+U (U = 1 eV on V)", "starting_structure": "a calculated one from the Materials Cloud three-dimensional crystals database, as copied in the data set Massive Atomic Diversity"}, "values": {"sites": {"Rb1": {"Vzz_1e21_V_per_m2": -3.8, "asymmetry": 0.17, "isotope": "87Rb", "quadrupole_coupling_size_MHz": 12.3, "highest_NQR_line_MHz": 6.16}, "Rb2": {"Vzz_1e21_V_per_m2": 1.94, "asymmetry": 0.8, "isotope": "87Rb", "quadrupole_coupling_size_MHz": 6.27, "highest_NQR_line_MHz": 3.45}, "V": {"Vzz_1e21_V_per_m2": 8.39, "asymmetry": 0.28, "Vzz_axis": "at 52° to its shortest bond (to F)", "isotope": "51V", "quadrupole_coupling_size_MHz": 10.5, "highest_NQR_line_MHz": 2.24}, "F1": {"Vzz_1e21_V_per_m2": 5.24, "asymmetry": 0.24}, "F2": {"Vzz_1e21_V_per_m2": 5.07, "asymmetry": 0.3}}}, "ground_state": {"method": "r²SCAN+U", "program": "dft", "energy_above_hull_meV_per_atom": 0, "magnetic_order": "ferromagnetic", "kind_of_order_is_decided_in_this_method": false}, "notes_on_the_results": {"notes": ["By Löwdin's projections, V's d orbitals hold 3.09 electrons, and dxy + dx²−y² − (dxz + dyz)/2 − dz² is +0.56, with z along the axis of Vzz. These counts move charge from anions to cations, so they compare only between sites with like neighbours, and to about 0.03 electron. A positive imbalance makes Vzz more positive, but uneven p orbitals, which aren't counted, often outweigh it.", "Where the asymmetry is near 1, Vzz's sign and axis say little.", "The remaining notes are on the crystal's structure and ground state.", "The crystal's relaxation moved far from the starting structure.", "The crystal's relaxation began in space group Fm-3m with 10 atoms in the primitive cell, and didn't keep that symmetry.", "The magnetic order is undecided, since the lowest states are too close to rank with confidence.", "The electrons with a U may settle in several states, and this is the lowest that a search found in this cell."]}, "run_times": {"this_property": ["r²SCAN+U single point with electric field gradients (10 atoms, 192 k-points, spin-polarised): 12 s on 16 vCPUs (AMD EPYC).", "r²SCAN+U single point (10 atoms, 192 k-points, spin-polarised): 15 s on 16 vCPUs (AMD EPYC).", "Together these used 7.2 vCPU-minutes."]}}